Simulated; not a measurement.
{"formula": "La2Zn2In", "space_group": "Cmmm", "property": "magnetic ground state among collinear orders", "method": {"name": "r²SCAN", "program": "dft", "known_error": "On metals with no moment on V to Ni or in an f shell in our tests, it told rightly whether a magnet has a net moment or is an antiferromagnet in 4 of 7, gave moments to 7 of 18 that have no magnetic order, and made weak magnets' moments several times too large. Its competing phases and elements may have used one too. Put on one zero, their energies agreed within 0.13 meV per atom in nine of ten, but about one magnetic run in fifty ended in another state."}, "notes": ["The moments are spins alone, and a site's is that within a sphere whose radius is about 0.4 of its atom's shortest bond.", "The polarisation is averaged over about 0.1 eV."], "caution": "Some of these results are doubtful; see the notes after them.", "structure": {"cell": {"a": 4.593, "b": 14.288, "c": 3.946}, "sites": [["La", "4i", 0, 0.1225, 0], ["Zn", "4j", 0, 0.2966, 0.5], ["In", "2c", 0.5, 0, 0.5]], "relaxed_in": "r²SCAN", "starting_structure": "a calculated one from the Alexandria database"}, "values": {"magnetic_order": "ferromagnetic", "kind_of_order_is_decided_in_this_method": false, "net_moment_μB_per_formula_unit": 0.7, "magnetisation_T": 0.063, "site_moments_μB": {"La": 0.11}, "spin_polarisation_at_fermi_level_percent": 1, "list_of_orders": [{"order": "parallel spins", "energy_meV_per_magnetic_atom": -2.1}, {"order": "no moments", "energy_meV_per_magnetic_atom": 0}]}, "ground_state": {"method": "r²SCAN", "program": "dft", "energy_above_hull_meV_per_atom": 22}, "notes_on_the_results": {"notes": ["By their coarse meshes of k-points, the list's energies can be several meV off.", "The magnetic order is undecided, since the lowest states are too close to rank with confidence. One of them has no moments, and the values are for another. DFT often gives a metal weak moments that the real one lacks, so this one's may not be real.", "This is the lowest state found from seven collinear starts. The list's distances and energies, per La, are from rougher runs with fewer k-points, on the structure relaxed from parallel spins. With the two compared states relaxed and with the full k-points, the best other state lies 3.6 meV per La higher."]}}